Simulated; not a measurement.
{"property": "core-level binding energies and their shifts (XPS)", "surface": "bare Cu(111)", "species": "Hacac (acetylacetone (enol)), adsorbed whole. 1 of its O is bonded to 1 Cu of the surface.", "structure_from": "r²SCAN+rVV10 in our DFT code relaxed it, after a search with a learned potential. It's the lowest structure found in which the adsorbate stays whole, and its reactions, which may lead lower, weren't searched for. In that functional it lies at -0.81 eV from the clean slab and the free adsorbate.", "series": ["Core levels after adsorption of the β-diketones on bare Cu(111), changing the end groups", "Core levels after adsorption of Hacac on the close-packed faces of bare metals, changing the metal", "Core levels after adsorption of Hacac on bare Cu, changing the face", "Core levels after adsorption of Hacac on the metals, nitrides and oxides that meet in selective deposition, changing the surface"], "slab": "The slab was cut from the bulk crystal, with 4 atomic layers. The lowest 2 are held at the bulk's places. Here its cell has 64 Cu, 5 C, 2 O and 8 H in all, on 0.88 nm², which makes 1.14 of the added species per nm².", "definition": "A binding energy is the energy that takes one electron out of that atom's core shell, with the other electrons relaxed and the nuclei held, as in the main line of an X-ray photoelectron spectrum (XPS). It counts from the Fermi level. For a shift from a gas, the clean face's work function is added. A shift is this line less the other, so that a positive one is a higher binding energy. Its initial-state part is the change in the depth of the shell's Kohn–Sham level without a hole, and its final-state part is the rest, which is negative where the hole is better screened. Satellites, multiplets and vibrations are left out.", "method": "Plane-wave PAW DFT in VASP 6.6.1, in r²SCAN, RPBE and PBEsol, all on that one structure, with a cutoff of 450 eV, real-space projectors, Gaussian smearing of 0.15 eV, a shifted 4×4 mesh, and the Coulomb kernel cut off across the vacuum. The PAW files are Cu, C, O and H. Each energy is the difference of two self-consistent total energies, with and without the hole (ΔSCF). The hole is spherical and has no spin, and the rest of the core is frozen. The runs have no spin. The electron goes to the Fermi level. Our own classical correction, for a charge and its mirror image with the calculated dipole, takes out the repulsion of the hole's periodic images. Charges are Bader's, from critic2, and count the hole's own. They're only a rough guide to a shift, since a hole makes its atom's basin swell, and the border between two atoms of one element moves easily. So a species' gain of Bader electrons overstates what the hole draws from the slab, most of all where its atom is bonded to the surface. A bond here is a distance within about 0.4 Å of the sum of two covalent radii.", "scale": "The calculation gives only differences, so each functional is made to match one measured line of each element, which no shift depends on: O 1s at 539.9 eV in H2O gas (as given by Ozaki et al., 2016); C 1s at 290.84 eV in CH4 gas (as given by Wang and Chong, 2025); Cu 2p3/2 at 932.7 eV from the Fermi level in copper (as given by the X-Ray Data Booklet).", "known_errors": "Our lab check was on faces of metals, clean and with atoms or small molecules. r²SCAN missed 19 measured shifts of the substrate's own top atoms by 0.07 eV on average, or 20% of their mean size (RPBE by 0.06 eV and PBEsol by 0.06 eV), and by 0.1 at most, and had the right sign in 15 of the 15 of 0.2 eV or more. It missed 34 binding energies by 0.20 eV on average, or 0.05% (RPBE by 0.26 eV and PBEsol by 0.27 eV), and by 0.7 at most. In a change of those from one species or surface to another it missed by 0.29 eV, or 23% of the changes' mean size. That met our own marks. It had no case like this one, with such a species on this sort of substrate, so these values' errors may be larger. On the molecules by which we chose the PAW files, r²SCAN's shifts differed on average from those of all-electron PySCF, whose whole core relaxes, by 0.03 eV for O (2%; 8 molecules; 0.05 eV in the final-state part alone), 0.05 eV for C (1%; 10 molecules; 0.03 eV in the final-state part alone) and 0.09 eV for Cu (16%; 3 molecules; 0.10 eV in the final-state part alone). In tests on Al, Cu or Ru, a line moved by 0.02 eV on average and 0.07 at most with the holes twice as far apart, at the same coverage (6 holes, in PBEsol); by 0.01 eV on average and 0.02 at most with a finer k-mesh (6 holes, in PBEsol); by 0.04 eV on average and 0.14 at most with a cutoff of 600 eV and exact projectors (6 holes, in r²SCAN). At the top of a tall species the holes' distance moved one by 0.11 eV. No thicker slab of a metal was tested. No shift of a surface species from a free molecule was checked against measurements, and such a one also has the error of the face's vacuum level. The lines are for this coverage, and include the field of the species in the other cells. In three PBEsol tests outside metals, a quarter of the coverage moved a line by 0.14 to 0.37 eV, or 14 to 27% of the species' change to the vacuum level. A line also depends on its structure: bonds 0.02 Å shorter moved one molecule's Hf 4f by 0.22 eV.", "substrate": {"about": "Its own lines are of a hole in a supercell of 64 atoms of the bulk crystal, at the slab's calculated lattice. The scales' crystals have lattices of their own, so even a pure metal's line can differ a little from the one that sets its scale.", "binding_energy_eV": {"Cu 2p3/2": {"r²SCAN": 932.8, "RPBE": 932.81, "PBEsol": 932.81}}, "clean_face's_work_function_eV": {"r²SCAN": 4.85, "RPBE": 4.61, "PBEsol": 4.92}, "work_function_with_the_species_in_r²SCAN_eV": 3.67}, "lines": [{"line": "O 1s", "atom": "O1", "which_is": "O in Hacac, bonded to C, and to Cu of the surface", "atoms_like_it_with_itself": 1, "bond_lengths_ang": {"C": [1.27], "surface Cu": [2.27]}, "hydrogen_bonds": ["accepted from O, 1.57 Å from the H"], "height_over_the_clean_face's_outermost_heavy_atom_ang": 2.4, "binding_energy_eV": {"r²SCAN": 531.33, "RPBE": 531.24, "PBEsol": 531.35}, "shifts": [{"from": "free Hacac's O bonded to C", "eV": {"r²SCAN": -1.03, "RPBE": -1.28, "PBEsol": -1.06}, "initial-state_part_in_r²SCAN_eV": 1.63, "final-state_part_in_r²SCAN_eV": -2.66}], "in_r²SCAN": {"bader_charge_without_and_with_the_hole_e": [-1.21, -0.77], "species'_gain_of_bader_electrons_with_the_hole": 0.73, "correction_for_the_hole's_images_already_included_eV": -0.01}}, {"line": "C 1s", "atom": "C2", "which_is": "C in Hacac, bonded to O and 2 C", "atoms_like_it_with_itself": 2, "bond_lengths_ang": {"O": [1.27], "C": [1.42, 1.49]}, "height_over_the_clean_face's_outermost_heavy_atom_ang": 2.9, "binding_energy_eV": {"r²SCAN": 285.86, "RPBE": 285.69, "PBEsol": 285.84}, "shifts": [{"from": "free Hacac's C bonded to O and 2 C (the mean of 2 such atoms, at 292.87 eV in r²SCAN)", "eV": {"r²SCAN": -2.16, "RPBE": -2.33, "PBEsol": -2.09}, "initial-state_part_in_r²SCAN_eV": 1.31, "final-state_part_in_r²SCAN_eV": -3.47}], "in_r²SCAN": {"bader_charge_without_and_with_the_hole_e": [0.77, -0.41], "species'_gain_of_bader_electrons_with_the_hole": 1.01, "range_of_the_like_atoms'_initial-state_shifts_from_this_one_eV": [0.0, 0.07], "correction_for_the_hole's_images_already_included_eV": 0.0}}, {"line": "O 1s", "atom": "O3", "which_is": "O in Hacac, bonded to H and C", "atoms_like_it_with_itself": 1, "bond_lengths_ang": {"H": [1.02], "C": [1.32]}, "hydrogen_bonds": ["donated to O, 1.57 Å from the H"], "height_over_the_clean_face's_outermost_heavy_atom_ang": 2.7, "binding_energy_eV": {"r²SCAN": 532.95, "RPBE": 532.85, "PBEsol": 532.84}, "shifts": [{"from": "free Hacac's O bonded to H and C", "eV": {"r²SCAN": -0.89, "RPBE": -1.12, "PBEsol": -0.96}, "initial-state_part_in_r²SCAN_eV": 1.54, "final-state_part_in_r²SCAN_eV": -2.43}], "in_r²SCAN": {"bader_charge_without_and_with_the_hole_e": [-1.24, -0.78], "species'_gain_of_bader_electrons_with_the_hole": 0.67, "correction_for_the_hole's_images_already_included_eV": -0.02}}, {"line": "C 1s", "atom": "C4", "which_is": "C in Hacac, bonded to 3 H and C", "atoms_like_it_with_itself": 2, "bond_lengths_ang": {"H": [1.09, 1.09, 1.1], "C": [1.49]}, "height_over_the_clean_face's_outermost_heavy_atom_ang": 3.2, "binding_energy_eV": {"r²SCAN": 285.01, "RPBE": 284.97, "PBEsol": 284.86}, "shifts": [{"from": "free Hacac's C bonded to 3 H and C (the one at 290.88 eV in r²SCAN, 1.50 Å from its heavy neighbour)", "eV": {"r²SCAN": -1.02, "RPBE": -1.22, "PBEsol": -1.1}, "initial-state_part_in_r²SCAN_eV": 1.11, "final-state_part_in_r²SCAN_eV": -2.13}], "in_r²SCAN": {"bader_charge_without_and_with_the_hole_e": [-0.05, -1.14], "species'_gain_of_bader_electrons_with_the_hole": 0.55, "range_of_the_like_atoms'_initial-state_shifts_from_this_one_eV": [0.0, 0.17], "correction_for_the_hole's_images_already_included_eV": -0.06}}, {"line": "C 1s", "atom": "C5", "which_is": "C in Hacac, bonded to H and 2 C", "atoms_like_it_with_itself": 1, "bond_lengths_ang": {"H": [1.08], "C": [1.38, 1.42]}, "height_over_the_clean_face's_outermost_heavy_atom_ang": 3.3, "binding_energy_eV": {"r²SCAN": 284.39, "RPBE": 284.31, "PBEsol": 284.34}, "shifts": [{"from": "free Hacac's C bonded to H and 2 C", "eV": {"r²SCAN": -0.9, "RPBE": -1.14, "PBEsol": -0.98}, "initial-state_part_in_r²SCAN_eV": 1.34, "final-state_part_in_r²SCAN_eV": -2.24}], "in_r²SCAN": {"bader_charge_without_and_with_the_hole_e": [0.1, -1.28], "species'_gain_of_bader_electrons_with_the_hole": 0.7, "correction_for_the_hole's_images_already_included_eV": -0.04}}, {"line": "Cu 2p3/2", "atom": "Cu6", "which_is": "surface Cu bonded to 9 Cu, and to O of the species", "atoms_like_it_with_itself": 1, "bond_lengths_ang": {"Cu": "2.53 to 2.56", "species O": [2.27]}, "height_over_the_clean_face's_outermost_heavy_atom_ang": 0.1, "binding_energy_eV": {"r²SCAN": 932.46, "RPBE": 932.46, "PBEsol": 932.45}, "shifts": [{"from": "the substrate's own line", "eV": {"r²SCAN": -0.34, "RPBE": -0.35, "PBEsol": -0.36}, "initial-state_part_in_r²SCAN_eV": -0.4, "final-state_part_in_r²SCAN_eV": 0.06}], "in_r²SCAN": {"bader_charge_without_and_with_the_hole_e": [0.13, 0.62], "correction_for_the_hole's_images_already_included_eV": 0.0}}], "agreement_of_the_functionals": {"shifts_whose_sign_they_agree_on": 6, "shifts_whose_sign_they_disagree_on": 0, "their_mean_span": "0.20 eV, or 19% of the shifts' mean size"}, "clean_face's_top_atoms'_binding_energies_in_r²SCAN_eV": ["Cu bonded to 9 Cu, 0.0 Å deep: 932.48", "Cu bonded to 12 Cu, 2.0 Å deep: 932.77"], "structure": {"about": "In Å, with z along the outward normal. The atoms with lines are numbered, and the rest of the species and the slab's nearest atoms follow.", "cell_ang": [[10.07, 0.0, 0.0], [-5.035, 8.721, 0.0], [0.0, 0.0, 21.0]], "atoms": ["O1 0.00 0.00 0.00", "C2 -0.99 -0.54 0.58", "O3 1.30 -2.12 0.33", "C4 -2.22 0.26 0.83", "C5 -0.95 -1.91 0.97", "Cu6 -0.02 0.03 -2.27", "C 0.20 -2.66 0.82", "C 0.31 -4.09 1.15", "H -2.98 -0.01 0.08", "H -2.01 1.32 0.73", "H -2.65 0.04 1.81", "H -1.83 -2.37 1.40", "H 1.17 -4.26 1.80", "H -0.59 -4.48 1.61", "H 0.50 -4.65 0.22", "H 1.05 -1.15 0.11", "Cu -2.56 0.01 -2.41", "Cu -1.28 2.21 -2.39", "Cu 1.25 2.21 -2.38", "Cu 2.52 0.02 -2.40", "Cu -1.25 0.73 -4.39", "Cu -1.29 -2.18 -2.39", "Cu 1.26 -2.18 -2.38", "Cu -0.01 -1.43 -4.38", "Cu 1.24 0.73 -4.38", "Cu -5.05 4.37 -2.40", "Cu 5.02 0.02 -2.38", "Cu -3.80 2.20 -2.39", "Cu -2.53 4.37 -2.38", "Cu -3.80 -2.17 -2.38"]}, "run_times": ["the ground state of a slab in VASP, in PBEsol and then RPBE and then r²SCAN (79 atoms): 1,686 s on 16 vCPUs (AMD EPYC).", "a core hole of a slab in VASP, in PBEsol and then RPBE and then r²SCAN, 6 runs (79 atoms): 1,580 to 4,470 s each on 16 vCPUs (AMD EPYC, Intel Xeon)."]}